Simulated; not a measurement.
{"formula": "MgBr2·9H2O", "space_group": "C2/c", "property": "band gap", "method": {"name": "HSE06, without phonons or spin–orbit coupling, but for the values that name the coupling", "program": "dft", "known_error": "In our tests on crystals of molecules or rare-gas atoms, HSE06's gap was 2 to 4.6 eV narrower than our G₀W₀'s and 3.8 narrower than one measured band gap, though 0.3 above one edge of absorption."}, "notes": ["Coordinates of k are in the reciprocal axes of the conventional cell."], "structure": {"cell": {"a": 11.505, "b": 6.307, "c": 16.055, "beta": 91.34}, "sites": [["Mg", "4a", 0, 0, 0], ["O", "4e", 0, 0.1542, 0.25], ["O", "8f", -0.011, 0.2948, 0.0507], ["O", "8f", 0.0083, 0.1278, 0.6214], ["O", "8f", 0.1755, 0.0259, 0.0033], ["O", "8f", 0.1661, 0.463, 0.6128], ["H", "8f", 0.0151, 0.0234, 0.667], ["H", "8f", 0.0529, 0.2262, 0.8616], ["H", "8f", 0.0649, 0.2493, 0.2634], ["H", "8f", 0.0757, 0.3468, 0.4172], ["H", "8f", 0.0566, 0.3767, 0.0712], ["H", "8f", 0.1273, 0.3248, 0.6154], ["H", "8f", 0.1891, 0.5072, 0.1705], ["H", "8f", 0.22, 0.0369, 0.0556], ["H", "8f", 0.2316, 0.0003, 0.959], ["Br", "8f", 0.1862, 0.4683, 0.8182]], "relaxed_in": "r²SCAN+rVV10", "starting_structure": "a calculated one from the Materials Project"}, "values": {"band_gap_eV": 5.83, "gap_type": "indirect, but nearly direct", "valence_top_at": "zone-boundary point k = (1, 0, 0)", "conduction_bottom_at": "Γ", "least_direct_gap_eV": 5.85, "least_direct_gap_at": "Γ", "band_gap_with_spin_orbit_eV": 5.76}, "ground_state": {"method": "r²SCAN+rVV10", "program": "dft", "energy_above_hull_meV_per_atom": 0, "band_gap_eV": 4.98, "magnetic_order": "none"}, "notes_on_the_results": {"notes": ["The gap with spin–orbit coupling is HSE06's, less the 0.07 eV that the coupling takes from the gap in r²SCAN on this structure."]}, "run_times": {"this_property": ["HSE06 single point with band energies (60 atoms, 9 k-points, bands at 5 k-points): 33 s on 16 vCPUs (AMD EPYC).", "r²SCAN single point, 2 runs (60 atoms): 6 s (16 k-points) and 12 s (72 k-points) on 16 vCPUs (AMD EPYC).", "r²SCAN single point with band energies, 2 runs (60 atoms, 16 k-points): 8 s (bands at 10 k-points) and 15 s (bands at 64 k-points) on 16 vCPUs (AMD EPYC).", "r²SCAN+SOC single point with band energies (60 atoms, 16 k-points, with a search for the band edges over many further k-points): 20 s on 16 vCPUs (AMD EPYC).", "Together these used 25 vCPU-minutes.", "Of these, the runs added for a study of the band edges with spin–orbit coupling (methods run: r²SCAN, r²SCAN+SOC) used 16 vCPU-minutes.", "A calculation may also rest on runs that weren't added for it."]}}